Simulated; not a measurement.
{"fragment": "Ru(CH2C(CH)CH2)", "formula": "RuC4H5", "covered_by": "tmm*, 2 in the cell, or 1.9 a nm²", "abbreviations": {"tmm": "trimethylenemethane, C4H6"}, "face": "RuAl(100)", "about": "Part of a network of reactions for the thermal atomic layer deposition of RuAl on itself. The slab was cut from the crystal at rev-vdW-DF2's lattice (a = 2.993 Å), and is 8.8 Å thick, with its lowest 57% of atoms held and Al outermost. In rev-vdW-DF2 it had the lowest surface energy of 8 endings of 5 low-index faces that aren't polar, each in its smallest cell, at chemical potentials midway between those of the film's equilibria with its two neighbouring solids. In rev-vdW-DF2's tests of this slab with Cl, CO and an adatom, a finer k-mesh than the energies' moved an energy of adsorption by up to 0.02 eV (0.9%), a wider cell (where the site was the same) by 0.02 eV (0.9%), and more held layers by 0.02 eV (1.2%), where the percentages are of those energies' mean size.", "method": "Plane-wave PAW DFT in our DFT code. rev-vdW-DF2 made the structures and vibrations, from starts that learned potentials proposed, and r²SCAN+rVV10, optB88-vdW and RPBE are single points on those structures. optB88-vdW is close kin to rev-vdW-DF2, so their agreement shows little. RPBE has no dispersion, so it binds large fragments too weakly, to the slab and to each other. A star marks what is adsorbed. Energies are electronic, with no zero-point energy unless they say so. PET-MAD ran with D3 dispersion. The slab is Al48Ru36, with its lowest 48 atoms held, in a cell of 1.07 nm² by 25 Å, with a dipole correction. Its k-mesh is 2×2 shifted for structures and 3×3 for energies, which are extrapolated from a Gaussian smearing of 0.2 eV. Each energy had a search for lower electronic states. rev-vdW-DF2's also tested for a magnet, and the other methods have spin only where it found one. In a bond or a structure the slab's atoms are marked (s) and the layer's (l), and z is from the slab's highest atom under the layer alone. Atoms count as bonded within 1.22 times the sum of their covalent radii plus 0.1 Å, and hollows of different stacking aren't told apart. Wavenumbers are with the slab held still, so by the reduced mass the stretch of a bond to one of its atoms is too low, by up to about half where that atom is much the lighter. The layer is held still too, so the stretch of a heavy atom's bond to one of its light atoms can be several times too low. The layer's copies are spectators, and whatever the equation names is added to them. Every structure has that same count, which stay whole on the slab but are arranged anew, and its energy is taken against the layer alone, as its own search arranged it, which needn't be the lowest way. What is added can squeeze the spectators into the rest of a small cell, which can cost more than on a wide face at this coverage. Only a metal atom that is added, bare or in a complex, may bond to spectators, and not if one of its ligands is their like. Any other bond to one counts as another species, and so as another step. Whether such a layer would form, or last at a process's temperature, isn't tested here.", "the_layer_alone_in_rev-vdW-DF2": {"copies_by_their_bonds": {"C to 1 Al (×3)": 2}}, "known_errors": ["Against 9 binding energies of H, O and small molecules on Ru, Rh and Ir, derived from measurements, the mean absolute error was 0.33 eV (29% of the mean size) in rev-vdW-DF2, 0.49 (43%) in r²SCAN+rVV10, 0.33 (29%) in optB88-vdW and 0.29 (25%) in RPBE. In rev-vdW-DF2, all of them were too strong. RPBE's error is mostly that of NH₃ and two alkanes, which it binds too weakly or not at all. In rev-vdW-DF2, 7 differences between them of over 0.2 eV (0.61 on average) were 25% off, and 100% had the right sign. So rev-vdW-DF2 missed our pass mark (0.2 eV and 25%, with differences under 50% off and 85% right in sign). Trends between faces are barely tested. No measured case had a halogen, a precursor or a large ligand, or was on Mo or a compound.", "In all 26 whole reactions that were checked against tabulated enthalpies (of metal halides, carbonyls and RuO₄), all four methods put the way from the gaseous precursor to the film too far uphill, by a mean 1.6 to 1.9 eV a molecule (47% to 57% of the mean size). Their spread doesn't show this error, and how it's shared among the steps is unknown.", "That check is of clean faces. Among spectators only two values were checked, water's binding among O on Ru and CO's barrier to burning among O on Rh (with 0.44 of a layer, against the measured 0.5), and the mean absolute error was 0.18 eV (20% of the mean size) in rev-vdW-DF2, 0.33 (37%) in r²SCAN+rVV10, 0.18 (21%) in optB88-vdW and 0.27 (30%) in RPBE. These are too few for a pass.", "A lower arrangement may exist. A fragment that is no step's reactant has seldom had such a start.", "Of 161 random states and tops on covered faces, a search twice as long from another seed found one lower by over 0.1 eV for 29 (18%), by 1.12 eV at most, and only a higher one for 25. It found one for 1 of the 2 that had none.", "In 14 random cases with no spin in the narrower cells, VASP's r²SCAN+rVV10 gave the saddles' heights over their two ends within 0.008 eV of this program's on average (1.0% of their mean size), and 0.04 eV at worst."], "search": "The learned potential PET-MAD relaxed 56 starts, and then 32 changes to the lowest. Some were set aside, as it bonded to a spectator (1 start); it broke up (1 start). Another learned potential relaxed the lowest again. DFT relaxed 4 of the proposed structures.", "reaction": "Ru(solid) + 4 CH4(g) → Ru(CH2C(CH)CH2)* + 5.5 H2(g)", "its_energy_eV": {"covered": {"rev-vdW-DF2": 4.77, "r²SCAN+rVV10": 5.45, "optB88-vdW": 4.57, "RPBE": 6.01, "range": "1.44 eV, 28% of their mean size (0.88 eV without RPBE)", "signs": "agree"}, "clean": {"rev-vdW-DF2": 4.94, "r²SCAN+rVV10": 5.77, "optB88-vdW": 4.72, "RPBE": 5.78}}, "rise_from_the_clean_face_eV": {"rev-vdW-DF2": -0.18, "r²SCAN+rVV10": -0.31, "optB88-vdW": -0.15, "RPBE": 0.23, "range": "0.54 eV, 248% of their mean size (0.16 eV without RPBE)", "signs": "differ, but only by RPBE's"}, "in_rev-vdW-DF2": {"bonded": "Ru to 4 Al and 1 Ru; C to 1 Al (×3); Ru to a spectator's C", "bonded_on_the_clean_face": "Ru to 4 Al and 1 Ru; C to 1 Al (×3)", "bonds_to_the_slab_Å": {"Ru1–Al(s)": [2.48, 2.48, 2.63, 2.63], "Ru1–Ru(s)": [2.98], "C2–Al(s)": [2.13], "C5–Al(s)": [2.13], "C8–Al(s)": [2.13]}, "own_bonds_Å": {"Ru1–C2": 2.06, "C2–C4": 1.44, "C4–C5": 1.45, "C4–C8": 1.46}, "bader_charge_e": -2.83, "bader_charges_e": {"Ru1": -1.02, "C2": -0.72, "C4": -0.01, "C5": -0.51, "C8": -0.55}, "work_function_eV": {"the_layer_alone": 3.76, "with_it": 4.07}, "wavenumbers_cm-1": "130 141 154 194 217 271 314 346 368 462 528 557 600 651 705 848 879 912 999 1034 1095 1271 1289 1403 1424 2781 2949 2970 3006 3046", "to_the_nearest_spectators_Å": ["Ru1–C(l) 2.19", "H10–H(l) 2.09"], "structure_Å": "Ru1 0.00 0.00 1.33; C2 1.25 -1.57 1.79; H3 0.54 -2.28 2.28; C4 2.60 -2.02 2.00; C5 2.85 -3.45 2.08; H6 1.98 -4.04 2.39; H7 3.76 -3.74 2.62; C8 3.78 -1.16 1.90; H9 3.58 -0.10 2.11; H10 4.59 -1.52 2.56; Ru(s) 0.15 -0.11 -1.65; Al(s) 0.56 -2.11 -0.15; Al(s) -0.23 1.96 -0.17; Al(s) 2.11 0.35 -0.20; Al(s) -1.88 -0.54 -0.21; Al(s) 3.05 -3.85 0.00; Al(s) 4.61 -1.32 -0.06; C(l) -1.48 1.07 2.53; H(l) 6.25 -2.77 2.37"}, "run_times": ["a search for a fragment's layers with the learned potential PET-MAD (144 atoms): 2,945 s on 16 vCPUs (AMD EPYC).", "anneals by molecular dynamics, and relaxations with a learned potential, and not DFT (104 atoms): 141 s on one shared H100.", "relaxations with a learned potential, and not DFT, 2 runs (104 to 114 atoms): 1 to 2 s each on one shared H100.", "rev-vdW-DF2 relaxation of a slab in our DFT code, 9 runs (104 to 114 atoms): 65 to 240 s each on 16 vCPUs (AMD EPYC, Intel Xeon).", "rev-vdW-DF2 single point on a slab in our DFT code, with a search for lower electronic states, 4 runs (104 to 114 atoms): 25 to 391 s each on 16 vCPUs (AMD EPYC).", "a search for a fragment's poses with the learned potential PET-MAD (94 atoms): 689 s on 16 vCPUs (AMD EPYC).", "a search for a fragment's poses among spectators with the learned potential PET-MAD (114 atoms): 306 s on 16 vCPUs (AMD EPYC).", "r²SCAN+rVV10 single point on a slab in our DFT code, with a search for lower electronic states, 2 runs (104 to 114 atoms): 114 to 363 s each on 16 vCPUs (AMD EPYC, Intel Xeon).", "optB88-vdW single point on a slab in our DFT code, with a search for lower electronic states, 2 runs (104 to 114 atoms): 56 to 67 s each on 16 vCPUs (AMD EPYC, Intel Xeon).", "RPBE single point on a slab in our DFT code, with a search for lower electronic states, 2 runs (104 to 114 atoms): 77 to 135 s each on 16 vCPUs (Intel Xeon).", "rev-vdW-DF2 force constants of an adsorbate by finite differences in our DFT code, 2 runs (114 atoms): 847 to 1,086 s each on 16 vCPUs (AMD EPYC)."]}